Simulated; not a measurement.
{"formula": "ZrMn4Al8", "space_group": "I4/mmm", "property": "magnetic moments under pressure", "method": {"name": "r²SCAN, from cells of slightly less and more volume with the shape and atoms relaxed, at 0 K", "program": "dft", "known_error": "In our tests of r²SCAN on three strongly magnetic metals, the net moment's fall with pressure was within 12% of the measured one in two of them, but three times too small in YFe₂, and in 29 crystals whose d ln m/d ln V was 1 or more, another meta-GGA found no magnetic order in half, and typically differed by a factor of two in the rest."}, "notes": ["The remaining notes are on the crystal's structure and ground state.", "r²SCAN can give a metal moments that are too large, or that the real one lacks, and can choose the wrong order."], "values": {"log_moment_slope_with_log_volume": 1.6, "hydrostatic_bulk_modulus_GPa": 107}, "structure": {"cell": {"a": 8.674, "c": 5.159}, "sites": [["Zr", "2a", 0, 0, 0], ["Mn", "8f", 0.25, 0.25, 0.25], ["Al", "8i", 0.338, 0, 0], ["Al", "8j", 0.2798, 0.5, 0]], "relaxed_in": "r²SCAN", "starting_structure": "a calculated one, made by putting other elements into a structure from the Materials Project or the Crystallography Open Database and relaxing it with the learned potential PET-OMat"}, "ground_state": {"method": "r²SCAN", "program": "dft", "energy_above_hull_meV_per_atom": 33, "magnetic_order": "ferromagnetic"}, "notes_on_the_results": {"notes": ["With 2% less and more volume (steps of 0.02 in ln V), and the shape and atoms relaxed, in the same magnetic order, the pressure changes by +2.27 and −2.03 GPa, which is a bulk modulus of 107 GPa. Each 1% of volume changes a by 0.30% and c by 0.39%.", "The integral of the spin density's size, which is 1.02 μB per atom, changes by −3.23% when squeezed and by +3.16% when stretched, so d ln m/d ln V is 1.60. The net moment changes by −0.281 and +0.303 μB per formula unit."]}, "run_times": {"this_property": ["r²SCAN relaxation in a fixed cell, 7 runs (13 atoms, 500 k-points, spin-polarised): from 11 s to 52 s (both of those: 3 steps) on 16 vCPUs, summing to 3.2 min."]}}